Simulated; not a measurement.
{"formula": "K3Cu2NiBr9", "space_group": "P-3m1", "property": "magnetic ground state among collinear orders", "method": {"name": "r²SCAN+U+rVV10 (U = 2.4 eV on Ni)", "program": "dft", "known_error": "On oxides and halides with a U in our tests, it told rightly whether a magnet has a net moment or is an antiferromagnet in 158 of 184, missed measured ordered moments by 0.3 μB on average, and gave an order to 10 of 11 that really have none. Its competing phases and elements may have used any of our builds. Put on one zero, their energies agreed within 0.13 meV per atom in nine of ten, but about one magnetic run in fifty ended in another state."}, "notes": ["The moments are spins alone, and a site's is that within a sphere whose radius is about 0.4 of its atom's shortest bond.", "A label such as Br1 counts that element's sites, in the structure's order.", "The polarisation is averaged over about 0.1 eV.", "Moments that are too large can reverse the polarisation's sign, as they do in iron.", "r²SCAN binds monovalent Cu in halides too weakly against divalent Cu and the metal, by 0.3 to 0.5 eV for each Cu atom in our tests against measurement. So it makes the real CuCl, CuBr and CuI unstable, and halides with less Cu too stable."], "caution": "Some of these results are doubtful; see the notes after them.", "structure": {"cell": {"a": 7.2, "c": 8.786}, "sites": [["K", "1a", 0, 0, 0], ["K", "2d", "1/3", "2/3", 0.3341], ["Cu", "2d", "1/3", "2/3", 0.8353], ["Ni", "1b", 0, 0, 0.5], ["Br", "3e", 0.5, 0, 0], ["Br", "6i", 0.1658, 0.8342, 0.666]], "relaxed_in": "r²SCAN+U+rVV10 (U = 2.4 eV on Ni)", "starting_structure": "a calculated one from the Alexandria database"}, "values": {"magnetic_order": "ferrimagnetic", "kind_of_order_is_decided_in_this_method": true, "net_moment_μB_per_formula_unit": 0.06, "magnetisation_T": 0.002, "site_moments_μB": {"Cu": -0.41, "Ni": 1.5, "Br1": -0.11, "Br2": -0.03}, "spin_polarisation_at_fermi_level_percent": 30, "list_of_orders": [{"order": "parallel spins on Ni with Cu opposed", "energy_meV_per_magnetic_atom": 0}, {"order": "spins opposed in 1/3 of the Ni–Ni pairs at 7.20 Å and half at 8.79 Å (0.2 μB on Cu)", "energy_meV_per_magnetic_atom": 14.2}, {"order": "spins opposed in none of the Ni–Ni pairs at 7.20 Å and all at 8.79 Å (0.2 μB on Cu)", "energy_meV_per_magnetic_atom": 30}, {"order": "spins opposed in 2/3 of the Ni–Ni pairs at 7.20 Å and none at 8.79 Å (0.2 μB on Cu)", "energy_meV_per_magnetic_atom": 42}]}, "ground_state": {"method": "r²SCAN+U+rVV10", "program": "dft", "energy_above_hull_meV_per_atom": 56}, "notes_on_the_results": {"notes": ["By their coarse meshes of k-points, the list's energies can be several meV off.", "The pairs that Br bridges at over 140° are Cu–Br–Cu at 5.06 Å (180°), all parallel; and Cu–Br–Ni at 5.09 Å (180°), all opposed.", "This is the lowest state found from 14 collinear starts. The list's distances and energies, per Ni, are from rougher runs with fewer k-points, on the structure relaxed from parallel spins. With the two compared states relaxed and with the full k-points, the best other state of short period whose large spins aren't parallel (spins opposed in none of the pairs at 7.20 Å and all at 8.79 Å) lies 9.2 meV per Ni higher. An order that turns over less often, as with two layers up and two down, or unevenly, as with one spin in four, lies closer to parallel spins, at +3.8 meV per Ni with the full k-points, but isn't counted as the best other state. The list leaves out further states, from +56 up.", "The electrons with a U may settle in several states, and this is the lowest that a search found in this cell.", "The ground state's Fermi level lies about 1.0 eV below a gap of about 0.5 eV, with 2 holes between them for every 15 atoms. The minority spin has a gap of 1.53 eV, with the Fermi level within 0.05 eV of its lower edge.", "The crystal comes out as a metal with its U, which suits insulators: a U favours moments, and an order of charges or orbitals that would open a gap can be missed."]}}